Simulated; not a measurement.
{"series": "added HBr (3/4 for each (1×1) cell), on bare (100) faces of the class: group IV", "what_changes": "the material, and with it the slab's cell and thickness", "about": "These values are gathered from the members' own records, and the series may have further members that aren't given here. A pair of members is compared in the methods that have both. The methods disagree on it if two put it in opposite orders, each by more than any stated margin, and it's otherwise too close to tell if one is within that margin. Signs are counted likewise. A percentage is null where the mean size is within the margin. Agreement between methods doesn't show that they're right.", "quantities": [{"quantity": "the mean energy of HBr(g) → HBr(surface, split or whole), in eV", "methods_and_checks": ["r²SCAN+rVV10, on the lowest structures that a search on learned potentials and DFT's relaxations found. A mean or a change counts from the starting surface. RPBE, rev-vdW-DF2 and HSE06 are single points on the r²SCAN+rVV10 structures and lattice, and of those only rev-vdW-DF2 has dispersion. The cell keeps the untreated lattice, so a modified layer can be strained. Energies have no zero-point, thermal or spin–orbit terms, and none is a barrier. Against measurements, r²SCAN+rVV10 overbound atoms on metals by a mean 12% of their bonds (28% for halogens), where RPBE erred by 5%, and its shifts of levels were off by 38%. Both missed our marks. No binding energy was checked on a semiconductor."], "members": [{"member": "bare Ge(100), with buckled dimers (p(2×2)), at 4.7 per nm²", "note": "Back bonds broken in the cell: 2. Added atoms that lie beneath a neighbour: 0. Atoms other than H, N, O, S and halogens that lie over 1.2 Å from the starting places that they best match: 2 Ge (up to 1.2 Å). Still whole: 0 of the 6 HBr.", "r²SCAN+rVV10": -1.67, "RPBE": -0.97, "rev-vdW-DF2": -1.37, "HSE06": -1.4}, {"member": "bare Si(100), with buckled dimers (p(2×2)), at 5.1 per nm²", "note": "Back bonds broken in the cell: 3. Added atoms that lie beneath a neighbour: 0. Atoms other than H, N, O, S and halogens that lie over 1.2 Å from the starting places that they best match: 1 Si (up to 4.9 Å; 1 lifted by over 1.5 Å, and at most 2.7). Still whole: 0 of the 6 HBr. New bonds among the surface's own atoms: 1 Si–Si.", "r²SCAN+rVV10": -2.35, "RPBE": -1.75, "rev-vdW-DF2": -2.14, "HSE06": -2.13}], "agreement": {"margin": 0.03, "all methods": {"on_each_member's_sign": {"agree": 2, "disagree": 0}, "on_each_pair's_order": {"agree": 1, "disagree": 0}}, "RPBE against r²SCAN+rVV10": {"on_each_member's_sign": {"agree": 2, "disagree": 0}, "on_each_pair's_order": {"agree": 1, "disagree": 0}, "mean_difference": 0.65, "mean_absolute_difference_as_percent_of_the_mean_size": 32.3, "mean_absolute_difference_in_changes_between_members_as_percent_of_their_mean_size": 14.7}, "rev-vdW-DF2 against r²SCAN+rVV10": {"on_each_member's_sign": {"agree": 2, "disagree": 0}, "on_each_pair's_order": {"agree": 1, "disagree": 0}, "mean_difference": 0.255, "mean_absolute_difference_as_percent_of_the_mean_size": 12.7, "mean_absolute_difference_in_changes_between_members_as_percent_of_their_mean_size": 13.2}, "HSE06 against r²SCAN+rVV10": {"on_each_member's_sign": {"agree": 2, "disagree": 0}, "on_each_pair's_order": {"agree": 1, "disagree": 0}, "mean_difference": 0.245, "mean_absolute_difference_as_percent_of_the_mean_size": 12.2, "mean_absolute_difference_in_changes_between_members_as_percent_of_their_mean_size": 7.4}}}, {"quantity": "the rise of the vacuum level over the slab's inside, in eV", "methods_and_checks": ["r²SCAN+rVV10, on the lowest structures that a search on learned potentials and DFT's relaxations found. A mean or a change counts from the starting surface. RPBE, rev-vdW-DF2 and HSE06 are single points on the r²SCAN+rVV10 structures and lattice, and of those only rev-vdW-DF2 has dispersion. The cell keeps the untreated lattice, so a modified layer can be strained. Energies have no zero-point, thermal or spin–orbit terms, and none is a barrier. Against measurements, r²SCAN+rVV10 overbound atoms on metals by a mean 12% of their bonds (28% for halogens), where RPBE erred by 5%, and its shifts of levels were off by 38%. Both missed our marks. No binding energy was checked on a semiconductor. A rebuilt layer's shift of levels depends on the structure that its search ended in, which all the methods share. In 76 such layers a second search moved it by a mean 22% (0.24 eV) in r²SCAN+rVV10, and by up to 2 eV, with a change of sign. It moved 78 plain overlayers' shifts by a mean 4%, and seven of those by 0.05 to 0.5 eV."], "members": [{"member": "bare Ge(100), with buckled dimers (p(2×2)), at 4.7 per nm²", "r²SCAN+rVV10": 0.87, "RPBE": 0.9, "rev-vdW-DF2": 0.91, "HSE06": 0.98}, {"member": "bare Si(100), with buckled dimers (p(2×2)), at 5.1 per nm²", "r²SCAN+rVV10": 0.27, "RPBE": 0.3, "rev-vdW-DF2": 0.31, "HSE06": 0.33}], "agreement": {"margin": 0.03, "all methods": {"on_each_member's_sign": {"agree": 2, "disagree": 0}, "on_each_pair's_order": {"agree": 1, "disagree": 0}}, "RPBE against r²SCAN+rVV10": {"on_each_member's_sign": {"agree": 2, "disagree": 0}, "on_each_pair's_order": {"agree": 1, "disagree": 0}, "mean_difference": 0.03, "mean_absolute_difference_as_percent_of_the_mean_size": 5.3, "mean_absolute_difference_in_changes_between_members_as_percent_of_their_mean_size": 0.0}, "rev-vdW-DF2 against r²SCAN+rVV10": {"on_each_member's_sign": {"agree": 2, "disagree": 0}, "on_each_pair's_order": {"agree": 1, "disagree": 0}, "mean_difference": 0.04, "mean_absolute_difference_as_percent_of_the_mean_size": 7.0, "mean_absolute_difference_in_changes_between_members_as_percent_of_their_mean_size": 0.0}, "HSE06 against r²SCAN+rVV10": {"on_each_member's_sign": {"agree": 2, "disagree": 0}, "on_each_pair's_order": {"agree": 1, "disagree": 0}, "mean_difference": 0.085, "mean_absolute_difference_as_percent_of_the_mean_size": 14.9, "mean_absolute_difference_in_changes_between_members_as_percent_of_their_mean_size": 8.3}}}]}